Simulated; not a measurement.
{"formula": "MnPaCl6", "space_group": "P-31m", "property": "electric field gradients and quadrupole couplings", "method": {"name": "r²SCAN+U+rVV10 (U = 1.7 eV on Mn)", "program": "dft", "known_error": "In our tests on 74 crystals, none a known magnet or with a U, 83 quadrupole couplings lay typically 10% from the measured ones, but small ones can be far off, and in four salts with nearly degenerate d orbitals Fe's Mössbauer splittings were mostly 1.6 to 3 times too large."}, "notes": ["The gradients are for atoms at rest. Vzz is the tensor's principal value of largest size. A coupling is the size of eQVzz/h, for the isotope's tabulated quadrupole moment Q (Stone, IAEA, INDC(NDS)-0833, 2021).", "Spin–orbit coupling is left out, which can move the gradients at and beside Pa. In our tests it moved some heavy elements' by next to nothing, and Bi's in Bi₂Se₃ by over half.", "The gradients are those of the magnetic state, whose order, uneven filling of the orbitals or slight distortion can give a site a gradient or an asymmetry that the structure's symmetry forbids. Where it makes a site's atoms differ, the largest is given. An NQR line leaves out the hyperfine field of that order, which would split it.", "The remaining notes are on the crystal's structure and ground state.", "Few compounds of Pa have been made, so a missing competing phase is likelier than usual.", "A partly filled 5f shell has several states in r²SCAN, and a calculation can end in one that is up to 0.1 eV per atom above the lowest, with another gap and another ranking of the magnetic orders.", "r²SCAN puts the filled 5f levels of protactinium too high and the empty ones too low, so the real gap may be much wider than r²SCAN's, as it was by 1.5 to 2 eV in our tests of three dioxides.", "With spin–orbit coupling a gap in r²SCAN+U+rVV10 is usually too narrow, so it needn't be nearer the real one than the gap without.", "r²SCAN+U+rVV10 can choose the wrong magnetic order, or give one to a crystal that really has none."], "caution": "The crystal's structure or ground state is in some doubt; see the notes after the results.", "structure": {"cell": {"a": 6.289, "c": 6.66}, "sites": [["Mn", "1a", 0, 0, 0], ["Pa", "1b", 0, 0, 0.5], ["Cl", "6k", 0.3189, 0, 0.239]], "relaxed_in": "r²SCAN+U+rVV10 (U = 1.7 eV on Mn)", "starting_structure": "a calculated one from the Alexandria database"}, "values": {"sites": {"Mn": {"Vzz_1e21_V_per_m2": -1.23, "asymmetry": 0.0, "isotope": "55Mn", "quadrupole_coupling_size_MHz": 9.8, "highest_NQR_line_MHz": 2.94}, "Pa": {"Vzz_1e21_V_per_m2": null}, "Cl": {"Vzz_1e21_V_per_m2": -5.78, "asymmetry": 0.69, "Vzz_axis": "at right angles to c", "isotope": "35Cl", "quadrupole_coupling_size_MHz": 11.4, "highest_NQR_line_MHz": 6.15}}}, "ground_state": {"method": "r²SCAN+U+rVV10", "program": "dft", "energy_above_hull_meV_per_atom": 88, "magnetic_order": "ferrimagnetic", "kind_of_order_is_decided_in_this_method": false}, "notes_on_the_results": {"notes": ["In 10²¹ V/m², Vzz comes out as −37.6 (asymmetry 0.00) at Pa. That isn't given as a value, since the f shell may be partly filled, and this calculation can't be relied on for which of its orbitals are filled.", "By Löwdin's projections, Cl's p orbital along the axis of Vzz holds 1.86 electrons, and the two across it 1.77 each on average. These counts move charge from anions to cations, so they compare only between sites with like neighbours, and to about 0.03 electron. In our tests an imbalance of under 0.2 electron followed the gradient poorly.", "The remaining notes are on the crystal's structure and ground state.", "The crystal's relaxation began in space group C2/m with 8 atoms in the primitive cell, and ended within 0.03 Å of the higher symmetry of space group P-31m.", "The ground state's moments on protactinium are the spins alone, without the orbital moments that spin–orbit coupling brings. The real moments on protactinium, and their order, may be quite different, or they may vanish.", "The magnetic order is undecided, since the lowest states are too close to rank with confidence."]}, "run_times": {"this_property": ["r²SCAN+U+rVV10 single point with electric field gradients (8 atoms, 180 k-points, spin-polarised): 29 s on 16 vCPUs (Intel Xeon).", "r²SCAN+U+rVV10 single point (8 atoms, 180 k-points, spin-polarised): 14 s on 16 vCPUs (AMD EPYC).", "Together these used 11 vCPU-minutes."]}}